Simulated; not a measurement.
{"formula": "BaUNpS6", "space_group": "P-31c", "property": "effective masses", "method": {"name": "r²SCAN+rVV10 without spin–orbit coupling or phonons, as the bare bands' conductivity masses, averaged over each edge's carriers at 300 K", "program": "The DFT code and BoltzTraP2 26.3.1"}, "notes": ["A carrier's mass is the harmonic mean over directions.", "The distance to the next band is the least at one k-point, among the states within 0.1 eV of the edge.", "Spin–orbit coupling splits a degenerate valence top, and can make the holes' density-of-states mass lighter.", "The moments are held in their order, which a real crystal may have lost at 300 K. Another order, even of nearly the same energy, can halve or double a heavy mass.", "Values are capped at 50 mₑ. A heavier mass is only rough, and the interpolation's noise can make it far too light.", "In reality an actinide's 5f bands are much changed by spin–orbit coupling and by correlation, which are left out, so the figures for any edge that is made of them are only a rough guide.", "The remaining notes are on the crystal's structure and ground state.", "A partly filled 5f shell has several states in r²SCAN, and a calculation can end in one that is up to 0.1 eV per atom above the lowest, with another gap and another ranking of the magnetic orders.", "The ground state's moments on neptunium are the spins alone, without the orbital moments that spin–orbit coupling brings. The real moments on neptunium, and their order, may be quite different, or they may vanish.", "r²SCAN puts the filled 5f levels of neptunium too high and the empty ones too low, so the real gap may be much wider than r²SCAN's.", "The ground state's two gaps alone don't show whether spin–orbit coupling has inverted the bands.", "With spin–orbit coupling a gap in r²SCAN+rVV10 is usually too narrow, unless the bands are inverted, so it needn't be nearer the real one than the gap without.", "r²SCAN+rVV10 can choose the wrong magnetic order, or give one to a crystal that really has none."], "caution": "Some of these results are doubtful; see the notes after them.", "values": {"electron_mass_mₑ": "over 50", "electron_masses_by_direction_mₑ": {"in the ab plane": "over 50", "along c": "over 50"}, "electron_density_of_states_mass_mₑ": 15, "effective_density_of_conduction_states_at_300_K_per_cm3": 1.5e+21, "conduction_bottom_at": "Γ", "distance_to_the_next_conduction_band_of_its_spin_eV": 0.07, "hole_mass_mₑ": 23, "hole_masses_by_direction_mₑ": {"in the ab plane": 16, "along c": "over 50"}, "hole_density_of_states_mass_mₑ": 13, "effective_density_of_valence_states_at_300_K_per_cm3": 1.2e+21, "valence_top_at": "Γ", "distance_to_the_next_valence_band_of_its_spin_eV": 0.0}, "structure": {"cell": {"a": 6.942, "c": 12.665}, "sites": [["Ba", "2b", 0, 0, 0], ["U", "2c", "1/3", "2/3", 0.25], ["Np", "2d", "2/3", "1/3", 0.25], ["S", "12i", 0.013, 0.3891, 0.1346]], "relaxed_in": "r²SCAN+rVV10", "starting_structure": "a calculated one from the Alexandria database"}, "ground_state": {"method": "r²SCAN+rVV10", "program": "dft", "energy_above_hull_meV_per_atom": 120, "magnetic_order": "antiferromagnetic"}, "notes_on_the_results": {"notes": ["Electrons, whose edge lies at Γ: 62 mₑ in the ab plane and 2900 along c, with a harmonic mean of 92. Their density-of-states mass, with all bands and valleys, is 15.0 mₑ. At the edge's own wavevector, the next band of its spin lies 0.10 eV higher. Among the states within 0.1 eV of the edge, that vertical distance falls to about 0.07 eV.", "Holes, whose edge lies at Γ: 16.5 mₑ in the ab plane and 100 along c, with a harmonic mean of 22.9. Their density-of-states mass, with all bands and valleys, is 13.5 mₑ. Two bands of one spin meet at the edge, to within 5 meV.", "The gap of these bands, 0.98 eV, is well under HSE06's, 2.18, so their edges may be other states than the real ones, or have other shapes.", "The remaining notes are on the crystal's structure and ground state.", "Against the structure on which the magnetic orders were first compared, the lowest one's relaxation strains the crystal by up to 1.2%."], "on_the_method": {"known_error": "We have no test on magnets or on bands as narrow as its electrons' and holes', whose masses depend strongly on the functional, and whose real carriers often hop as small polarons."}}, "run_times": {"this_property": ["r²SCAN+rVV10 single point with band energies, 4 runs (18 atoms, 96 k-points, spin-polarised): from 5.8 min (bands at 33 k-points) to 13 min (bands at 105 k-points) on 16 vCPUs, summing to 35 min.", "BoltzTraP2, band interpolation and Boltzmann transport (18 atoms, 30 bands, 114 irreducible k-points): 6 s on 4 vCPUs (Intel Xeon).", "Together these used 9.3 vCPU-hours."]}}